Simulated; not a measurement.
{"formula": "TiVSe2I2", "space_group": "Imm2", "property": "refractive index and optical absorption", "method": {"name": "r²SCAN+rVV10 by independent particles, moved to HSE06's gap, without excitons, local fields, phonons or spin–orbit coupling", "program": "dft", "known_error": "We have no test on magnets, and in our tests on 54 other crystals with direct gaps over 1.2 eV, it missed the refractive index measured below the gap by 3% on average."}, "notes": ["Spin–orbit coupling, which is left out, may change the gap and this spectrum.", "HSE06 can hold up moments and open a false gap in a compound that is really a metal, as many with one d electron or a mixed valence are.", "The onsets share the error of HSE06's gap. In our tests on 44 magnetic insulators of 3d metals, HSE06 missed the measured gap, mostly an edge of absorption, by 0.7 eV on average, and was usually too wide.", "Coordinates of k are in the reciprocal axes of the conventional cell.", "The remaining notes are on the crystal's structure and ground state.", "Without a U, the gap in r²SCAN+rVV10 of a compound with moments on an open d shell can be several times too narrow.", "r²SCAN+rVV10 can choose the wrong magnetic order, or give one to a crystal that really has none."], "caution": "Some of these results are doubtful; see the notes after them.", "values": {"refractive_index_at_long_wavelengths": 2.75, "electronic_permittivity": 7.57, "refractive_index_at_589_nm": 3.27, "refractive_index_at_589_nm_by_polarisation": {"along a": 3.58, "along b": 3.17, "along c": 3.05}, "birefringence_at_long_wavelengths": 0.114, "birefringence_at_589_nm": 0.523, "abbe_number": null, "onset_of_direct_absorption_at_1_per_μm_eV": 1.53, "onset_above_band_gap_eV": 0.13, "onset_of_direct_absorption_at_10_per_μm_eV": 2.26, "direct_absorption_at_589_nm_per_μm": 2.5, "efficiency_of_an_ideal_solar_cell_0.5_μm_thick_by_direct_absorption_percent": 22.9}, "structure": {"cell": {"a": 7.6, "b": 7.67, "c": 10.869}, "sites": [["Ti", "4d", 0, 0.2062, 0], ["V", "4c", 0.2116, 0, 0.2152], ["Se", "4c", 0.2484, 0, 0.9803], ["Se", "4d", 0, 0.25, 0.2248], ["I", "4c", 0.2502, 0, 0.4758], ["I", "4d", 0, 0.2572, 0.7295]], "relaxed_in": "r²SCAN+rVV10", "starting_structure": "a calculated one, made by putting other elements into a structure from the Materials Project or the Crystallography Open Database and relaxing it with the learned potential PET-OMat"}, "ground_state": {"method": "r²SCAN+rVV10", "program": "dft", "energy_above_hull_meV_per_atom": 16, "magnetic_order": "ferromagnetic"}, "notes_on_the_results": {"notes": ["Every transition is moved up by 0.98 eV, which makes the least direct gap 1.53 eV, as in HSE06. The band gap in HSE06 is 1.39 eV, and without phonons nothing is absorbed between the two.", "The transition across r²SCAN+rVV10's least direct gap, at a point near k = (0.55, 0, 0), is forbidden or nearly so: its Kane energy 2|p|²/m is under 0.01 eV. The first transition at that point whose mean Kane energy is 1 eV or more lies 2.79 eV higher.", "Up to 9 eV, the mean ε₂, smoothed by 0.1 eV, has peaks of 4.8 at 2.6 eV and 9.5 at 5.1 eV.", "Light of 589 nm lies above the direct gap, so the index there is the real part of a complex one, which we haven't tested and which can change fast with the wavelength. The mean index rises by 0.3927 from 656 to 486 nm, for an Abbe number of 5.8, which doesn't count, since the crystal absorbs at or near those wavelengths.", "Sunlight (AM1.5G) offers 33.2 mA/cm² above the band gap of 1.39 eV, of which a film 500 nm thick on a mirror, with no reflection at its front, absorbs 22.9 by direct transitions. With only the radiative loss of a perfect absorber with that gap, a film's efficiency would be 22.9%. That is as uncertain as the absorption near the edge.", "The shift exceeds the gap that it corrects, so the strength of the absorption near the edge is uncertain. Where that absorption is strong, the index is uncertain too, even at long wavelengths. In a magnet one shift for all transitions is crude, and those within an ion's own shell, which colour many such crystals, are missing. If p, d or f levels of I form a band edge, spin–orbit coupling mixes them, which can brighten a weak or forbidden transition, though not one that parity forbids."]}, "run_times": {"this_property": ["HSE06 single point with band energies (12 atoms, 3×3×3 k-mesh, bands at 7 k-points, spin-polarised): 65 s on 16 vCPUs (Intel Xeon).", "r²SCAN+rVV10 single point with independent-particle optics (12 atoms, 5×5×5 k-mesh, 172 bands, k·p interpolation between the k-points, spin-polarised): 91 s on 16 vCPUs (Intel Xeon).", "r²SCAN+rVV10 single point with independent-particle optics (12 atoms, 5×5×5 k-mesh, 1 k-point for the optics, 39 empty bands, spin-polarised): 83 s on 16 vCPUs (Intel Xeon).", "Together these used 64 vCPU-minutes."]}}